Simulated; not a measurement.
{"formula": "MgRuCuGa", "space_group": "F-43m", "property": "Mössbauer parameters", "of": {"nucleus": "99Ru"}, "method": {"name": "r²SCAN", "program": "dft", "known_error": "In our tests its isomer shifts missed 11 measured ones by 0.06 mm/s on average, of a range of 1.9."}, "notes": ["The parameters are for atoms at rest. Velocities are for the γ ray of 89.4 keV.", "The isomer shift is against Ru metal, from the density at the nucleus by a straight line that is fitted to the measured shifts of 11 sites. Four of those are complex ions, which we calculated in salts of our own choice."], "structure": {"cell": {"a": 6.039}, "sites": [["Mg", "4a", 0, 0, 0], ["Ru", "4c", 0.25, 0.25, 0.25], ["Cu", "4d", 0.75, 0.75, 0.75], ["Ga", "4b", 0.5, 0.5, 0.5]], "relaxed_in": "r²SCAN", "starting_structure": "a calculated one from the Open Quantum Materials Database"}, "values": {"sites": {"Ru": {"isomer_shift_mm_per_s": -0.5, "quadrupole_coupling_mm_per_s": 0}}}, "ground_state": {"method": "r²SCAN", "program": "dft", "energy_above_hull_meV_per_atom": 102, "magnetic_order": "none"}, "notes_on_the_results": {"notes": ["By Löwdin's projections, Ru's d orbitals hold 7.93 electrons. These counts move charge from anions to cations, so they compare only between sites with like neighbours, and to about 0.03 electron."]}, "run_times": {"this_property": ["r²SCAN single point with electric field gradients, 2 runs (4 atoms): 33 s (19×19×19 k-mesh) and 65 s (26×26×26 k-mesh) on 4 vCPUs (Intel Xeon).", "r²SCAN single point (4 atoms, 16×16×16 k-mesh): 28 s on 4 vCPUs (Intel Xeon).", "Together these used 8.4 vCPU-minutes."]}}